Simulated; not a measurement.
{"formula": "Mn2CoZn", "space_group": "P4mm", "property": "relaxed structure and formation energy", "method": {"name": "r²SCAN", "program": "dft", "known_error": "On magnetic metals in our tests, it missed measured formation enthalpies by 0.08 eV per atom and volumes by 2% on average. Its competing phases and elements may have used any of our builds. Put on one zero, their energies agreed within 0.13 meV per atom in nine of ten, but about one magnetic run in fifty ended in another state."}, "notes": ["A learned potential took the relaxation's first steps, and DFT finished it. No distortion of lower symmetry was looked for, except any that an order of spins or orbitals brings, so the crystal may be unstable against one.", "The hull is built from a list of measured and predicted phases of these elements, in the same method. Most of those were relaxed by a learned potential and then loosely by DFT, which in a few left the potential's cell as it was.", "In our tests the cohesive energies of 22 transition metals missed by 0.4 eV per atom on average, and a compound carries its elements' errors in proportion.", "The states at the Fermi level are averaged over about 0.1 eV.", "A label such as Mn1 counts that element's sites, in the structure's order.", "The formation energy is relative to antiferromagnetic δ-Mn (lower in r²SCAN than its usual form), ferromagnetic fcc Co (lower in r²SCAN than its usual form) and hcp Zn.", "Our list of phases has no other structure of this formula, so none was compared.", "r²SCAN puts the magnetic metals Cr, Fe and Co too low in energy beside many of their compounds, so one that has been made can seem unstable, most of all where that element is among its competing phases. In our tests, the formation energies of CoSb, Co₂P, Zr₂Co, HfCo₂, FeGe, FeSi and Cr₃Si lay about 0.1 to 0.2 eV per atom above measured ones, but those of Pt's alloys with Cr or Fe (CrPt₃, FePt, FePt₃ and Fe₃Pt) lay about as far below.", "r²SCAN can give a metal moments that are too large, or that the real one lacks, and can choose the wrong order.", "r²SCAN's large moments on Mn made several metals' volumes over 5% too large in our tests."], "caution": "Some of these results are doubtful; see the notes after them.", "values": {"formation_energy_eV_per_atom": -0.109, "energy_above_hull_meV_per_atom": 77, "cohesive_energy_eV_per_atom": 3.27, "band_gap_eV": 0.0, "states_at_fermi_level_per_eV_per_atom": 0.35, "unenhanced_sommerfeld_coefficient_mJ_per_K2_per_mol_of_atoms": 0.83, "density_g_per_cm3": 7.46, "volume_Å3_per_atom": 13.03, "magnetic_order": "ferrimagnetic", "kind_of_order_is_decided_in_this_method": false, "net_moment_μB_per_formula_unit": 1.01, "dimensions_of_bonding": 3, "is_polar": true, "nearest_neighbours_Å": {"Co–Zn": 2.5, "Mn–Co": 2.51, "Mn–Mn": 2.61}, "neighbours": {"Mn1": "8 Mn (4 at 2.61 and 4 at 3.01 Å), 4 Zn at 2.66 Å and 2 Co at 2.84 and 2.91 Å", "Mn2": "4 Co at 2.51 Å, 8 Mn (4 at 2.61 and 4 at 3.01 Å) and 1 Zn at 2.65 Å", "Co": "4 Zn at 2.50 Å and 6 Mn (4 at 2.51, 1 at 2.84 and 1 at 2.91 Å)", "Zn": "4 Co at 2.50 Å, 5 Mn (1 at 2.65 and 4 at 2.66 Å) and 4 Zn at 3.01 Å"}, "shortest_distances_of_other_pairs_Å": {"Co–Co": 3.01}, "lowest_mixture_of_other_formulas": [{"formula": "Mn2CoZn2", "space_group": "I4/mmm", "share_of_atoms": 0.625, "formation_energy_eV_per_atom": -0.162, "structure_is_from": "our own calculations"}, {"formula": "Mn2Co", "space_group": "I4/mmm", "share_of_atoms": 0.375, "formation_energy_eV_per_atom": -0.227, "structure_is_from": "our own calculations"}], "energy_above_that_mixture_meV_per_atom": 77}, "structure": {"cell": {"a": 3.008, "c": 5.759}, "sites": [["Mn", "1a", 0, 0, 0], ["Mn", "1b", 0.5, 0.5, 0.263], ["Co", "1a", 0, 0, 0.4938], ["Zn", "1b", 0.5, 0.5, 0.723]], "relaxed_in": "r²SCAN", "before_relaxation": {"source": "a calculated one from the Alexandria database", "space_group": "P4mm", "cell": {"a": 2.978, "c": 5.636}, "sites": [["Mn", "1a", 0, 0, 0], ["Mn", "1b", 0.5, 0.5, 0.2406], ["Co", "1a", 0, 0, 0.4783], ["Zn", "1b", 0.5, 0.5, 0.7207]]}}, "notes_on_the_results": {"notes": ["The magnetic order is undecided, since the lowest states are too close to rank with confidence."]}, "run_times": {"relaxation_and_ground_state": ["The learned potential PET-OMat, first guess at the structure, which DFT may not use (4 atoms): 8 s on 4 vCPUs (AMD EPYC).", "r²SCAN single point, 24 runs (spin-polarised): from 8 s (4 atoms, 576 k-points, light settings) to 23 s (8 atoms, 288 k-points, light settings) on 4 vCPUs (AMD EPYC), summing to 5.8 min.", "r²SCAN single point (8 atoms, 1,936 k-points, spin-polarised): 15 s on 16 vCPUs (AMD EPYC).", "r²SCAN relaxation, 2 runs (4 atoms, spin-polarised): 20 s (648 k-points, 7 steps) and 42 s (810 k-points, 12 steps) on 4 vCPUs (AMD EPYC).", "r²SCAN relaxation, 4 runs (spin-polarised): from 14 s (8 atoms, 324 k-points, 8 steps) to 35 s (4 atoms, 3,872 k-points, 8 steps) on 16 vCPUs (AMD EPYC), summing to 98 s.", "r²SCAN single point with band energies (4 atoms, 3,872 k-points, bands at 364 k-points, spin-polarised): 18 s on 16 vCPUs (AMD EPYC).", "Together these used 63 vCPU-minutes."]}}